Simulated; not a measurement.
{"formula": "ZrVPd6", "space_group": "P4/mmm", "property": "orbital make-up of the electronic states", "method": {"name": "r²SCAN, with Löwdin's projections of the states", "program": "our DFT code", "known_error": "In our tests on 61 crystals, our DFT code and VASP agreed within 0.05 eV on a centre and 1 point on a share nine times in ten, but another choice of orbitals often changes a share by 10 to 60% of itself, and typically moves a centre by 0.1 eV, or by 0.3 for an early metal's d and 0.7 for a metal's p."}, "notes": ["Our DFT code projects the states on free atoms' orbitals, made orthogonal by Löwdin's method, and our own script averages over energy, so counts and shares are approximate.", "A shell's centre is the mean energy of the middle 80% of its filled states, over all its element's atoms, and its marks are the means around their 10% and 90% points. Its count includes its share of the bonds, so a formally empty shell has one too.", "Energies are from the Fermi level, and states are counted down to −12 eV, or −17 for Zr 4d and V 3d. A shell may have gaps between its marks, so its centre is a mean and needn't be a level. Weight in a distant band can pull a mark far out, and the centre too.", "Densities of states are of both spins, and are converged to about 5%, except beside narrow peaks and in dips. Those at the Fermi level are averaged over about 0.1 eV, so beside a steep edge they take in its tail.", "The rest of the states lies in shells that aren't named, such as most elements' outer s, or in no orbital, as between the atoms. Most metals' empty p shells aren't projected on, so their neighbours' counts and shares take in part of that weight.", "The remaining notes are on the crystal's structure and ground state.", "r²SCAN can give a metal moments that are too large, or that the real one lacks, and can choose the wrong order."], "structure": {"cell": {"a": 3.951, "c": 7.864}, "sites": [["Zr", "1a", 0, 0, 0], ["V", "1b", 0, 0, 0.5], ["Pd", "1c", 0.5, 0.5, 0], ["Pd", "1d", 0.5, 0.5, 0.5], ["Pd", "4i", 0, 0.5, 0.2555]], "relaxed_in": "r²SCAN", "starting_structure": "a calculated one from the Alexandria database"}, "values": {"filled_shells": {"Zr 4d": {"electrons_per_atom": 2.8, "centre_eV": -3.27, "lower_mark_eV": -5.3, "upper_mark_eV": -0.7}, "V 3d": {"electrons_per_atom": 3.6, "centre_eV": -1.82, "lower_mark_eV": -4.6, "upper_mark_eV": -0.3}, "Pd 4d": {"electrons_per_atom": 9.3, "centre_eV": -3.19, "lower_mark_eV": -5.0, "upper_mark_eV": -1.2}}, "states_at_the_fermi_level_per_eV_per_atom": 0.28, "mean_states_per_eV_per_atom_in_ranges_from_the_fermi_level": {"−1.5 to 0 eV": 0.88, "−0.3 to 0 eV": 0.4, "0 to 0.3 eV": 0.29, "0 to 1.5 eV": 0.58}, "shares_at_the_fermi_level_percent": {"V 3d": 41, "Pd 4d": 23, "Zr 4d": 10, "the rest": 26}, "states_at_the_fermi_level_per_eV_per_atom_of_its_element": {"Zr 4d": 0.23, "V 3d": 0.91, "Pd 4d": 0.084}}, "ground_state": {"method": "r²SCAN", "program": "our DFT code", "energy_above_hull_meV_per_atom": 6, "magnetic_order": "ferromagnetic"}, "notes_on_the_results": {"notes": ["Within 1.5 eV of the Fermi level the density of states, per eV and atom and averaged over about 0.1 eV, is highest (1.49) at the upper end of that range. Within 1.5 eV of the Fermi level it is lowest (0.28) at the Fermi level."]}, "run_times": {"this_property": ["Our DFT code, r²SCAN single point with density of states (8 atoms, 405 k-points, 2,601-point k-mesh for the density of states, spin-polarised): 1.7 min on 16 vCPUs (AMD EPYC)."]}}